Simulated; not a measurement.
{"formula": "Sr4GaMoO8", "space_group": "Cmmm", "property": "infrared spectrum", "method": {"name": "r²SCAN+U (U = 2.7 eV on Mo), from the harmonic vibrations at Γ and the Born charges, with those charges from Berry phases, and with the electronic permittivity in HSE06", "program": "dft", "known_error": "In our tests of r²SCAN on 200 measured infrared and Raman lines of 41 crystals, half of the frequencies were within 1.6% and nine in ten within 7%, soft ones worst, but no intensity was compared with a measurement; none of those tests was on a magnet."}, "notes": ["In our tests HSE06's electronic permittivity was 5% below the measured one in MnO, and 7 to 25% below PBEsol+U's in four oxides.", "By symmetry, the optical modes are 6Ag + 5B1g + 2B2g + 5B3g, seen in Raman spectra alone; 7B1u + 6B2u + 7B3u, seen in infrared spectra alone; and Au, seen in neither.", "Only a few kinds of bond are examined in naming a mode's motion, so it may also stretch others.", "The lines are at their harmonic, transverse frequencies, and a negative one is imaginary. Stability away from Γ wasn't calculated. Intensities are areas, averaged over directions and for a mole of the formula as it's written. A relative one has the largest as 100, and is null where symmetry forbids the line. Brackets give the direction of the field that is absorbed. Only the main shares of the kinetic energy are given.", "The remaining notes are on the crystal's structure and ground state.", "The gap in r²SCAN+U may be too narrow, but a U on Mo or W can also open a gap in a crystal that is really a metal.", "r²SCAN+U can choose the wrong magnetic order, or give one to a crystal that really has none.", "A U can give moments to a compound with one d electron that really has none, as it does the metal SrVO₃, and VO₂, whose ions really pair."], "caution": "Some of these results are doubtful; see the notes after them.", "values": {"infrared_active_lines": 20, "strongest_line_cm-1": null, "as_calculated_for_the_unstable_structure": {"strongest_line_cm-1": 358, "its_intensity_km_per_mol": 2275, "total_intensity_km_per_mol": 13382, "highest_polar_longitudinal_frequency_cm-1": 765, "lines": [{"frequency_cm-1": -349, "symmetry": "B2g", "relative_intensity": null, "raman_active": true, "kinetic_energy": "O 100%", "motion": "stretches Mo–O and Ga–O"}, {"frequency_cm-1": 64, "symmetry": "B3g", "relative_intensity": null, "raman_active": true, "kinetic_energy": "O 62%, Sr 38%"}, {"frequency_cm-1": 103, "symmetry": "B2g", "relative_intensity": null, "raman_active": true, "kinetic_energy": "O 100%"}, {"frequency_cm-1": 106, "symmetry": "B3u (∥ a)", "relative_intensity": 0, "raman_active": false, "kinetic_energy": "Sr 90%"}, {"frequency_cm-1": 107, "symmetry": "B1g", "relative_intensity": null, "raman_active": true, "kinetic_energy": "Sr 65%, O 35%"}, {"frequency_cm-1": 111, "symmetry": "B3g", "relative_intensity": null, "raman_active": true, "kinetic_energy": "Sr 90%"}, {"frequency_cm-1": 114, "symmetry": "B1g", "relative_intensity": null, "raman_active": true, "kinetic_energy": "Sr 95%"}, {"frequency_cm-1": 117, "symmetry": "B1u (∥ c)", "relative_intensity": 5, "raman_active": false, "kinetic_energy": "Sr 82%"}, {"frequency_cm-1": 139, "symmetry": "B1u (∥ c)", "relative_intensity": 33, "raman_active": false, "kinetic_energy": "Sr 50%, O 37%"}, {"frequency_cm-1": 141, "symmetry": "B2u (∥ b)", "relative_intensity": 0, "raman_active": false, "kinetic_energy": "Sr 92%"}, {"frequency_cm-1": 143, "symmetry": "B3g", "relative_intensity": null, "raman_active": true, "kinetic_energy": "Sr 70%, O 30%"}, {"frequency_cm-1": 148, "symmetry": "B3u (∥ a)", "relative_intensity": 28, "raman_active": false, "kinetic_energy": "Sr 49%, O 25%, Ga 15%"}, {"frequency_cm-1": 168, "symmetry": "Ag", "relative_intensity": null, "raman_active": true, "kinetic_energy": "Sr 100%"}, {"frequency_cm-1": 197, "symmetry": "B2u (∥ b)", "relative_intensity": 19, "raman_active": false, "kinetic_energy": "Sr 44%, Ga 24%, O 20%"}, {"frequency_cm-1": 202, "symmetry": "B1g", "relative_intensity": null, "raman_active": true, "kinetic_energy": "O 61%, Sr 39%"}, {"frequency_cm-1": 206, "symmetry": "Ag", "relative_intensity": null, "raman_active": true, "kinetic_energy": "Sr 100%"}, {"frequency_cm-1": 212, "symmetry": "B1u (∥ c)", "relative_intensity": 21, "raman_active": false, "kinetic_energy": "O 67%, Ga 18%"}, {"frequency_cm-1": 212, "symmetry": "B3u (∥ a)", "relative_intensity": 55, "raman_active": false, "kinetic_energy": "O 78%, Mo 19%"}, {"frequency_cm-1": 233, "symmetry": "B2u (∥ b)", "relative_intensity": 4, "raman_active": false, "kinetic_energy": "Ga 48%, Mo 36%"}, {"frequency_cm-1": 242, "symmetry": "B1g", "relative_intensity": null, "raman_active": true, "kinetic_energy": "O 100%"}, {"frequency_cm-1": 245, "symmetry": "B3u (∥ a)", "relative_intensity": 32, "raman_active": false, "kinetic_energy": "O 69%, Ga 30%"}, {"frequency_cm-1": 255, "symmetry": "B1u (∥ c)", "relative_intensity": 6, "raman_active": false, "kinetic_energy": "O 52%, Ga 36%"}, {"frequency_cm-1": 257, "symmetry": "B3g", "relative_intensity": null, "raman_active": true, "kinetic_energy": "O 99%"}, {"frequency_cm-1": 260, "symmetry": "B3u (∥ a)", "relative_intensity": 29, "raman_active": false, "kinetic_energy": "O 73%, Ga 25%"}, {"frequency_cm-1": 286, "symmetry": "B1u (∥ c)", "relative_intensity": 65, "raman_active": false, "kinetic_energy": "O 79%"}, {"frequency_cm-1": 301, "symmetry": "Au", "relative_intensity": null, "raman_active": false, "kinetic_energy": "O 100%"}, {"frequency_cm-1": 357, "symmetry": "B1g", "relative_intensity": null, "raman_active": true, "kinetic_energy": "O 99%"}, {"frequency_cm-1": 358, "symmetry": "B2u (∥ b)", "relative_intensity": 100, "raman_active": false, "kinetic_energy": "O 60%, Mo 28%"}, {"frequency_cm-1": 367, "symmetry": "B3u (∥ a)", "relative_intensity": 2, "raman_active": false, "kinetic_energy": "O 40%, Mo 38%, Ga 19%"}, {"frequency_cm-1": 384, "symmetry": "B1u (∥ c)", "relative_intensity": 4, "raman_active": false, "kinetic_energy": "O 42%, Mo 37%"}, {"frequency_cm-1": 386, "symmetry": "B3g", "relative_intensity": null, "raman_active": true, "kinetic_energy": "O 100%"}, {"frequency_cm-1": 431, "symmetry": "Ag", "relative_intensity": null, "raman_active": true, "kinetic_energy": "O 100%"}, {"frequency_cm-1": 475, "symmetry": "B2u (∥ b)", "relative_intensity": 27, "raman_active": false, "kinetic_energy": "O 93%", "motion": "stretches Mo–O"}, {"frequency_cm-1": 480, "symmetry": "Ag", "relative_intensity": null, "raman_active": true, "kinetic_energy": "O 100%"}, {"frequency_cm-1": 495, "symmetry": "B2u (∥ b)", "relative_intensity": 24, "raman_active": false, "kinetic_energy": "O 99%"}, {"frequency_cm-1": 577, "symmetry": "Ag", "relative_intensity": null, "raman_active": true, "kinetic_energy": "O 100%", "motion": "stretches Mo–O"}, {"frequency_cm-1": 640, "symmetry": "B3u (∥ a)", "relative_intensity": 64, "raman_active": false, "kinetic_energy": "O 93%", "motion": "stretches Mo–O and Ga–O"}, {"frequency_cm-1": 649, "symmetry": "B1u (∥ c)", "relative_intensity": 69, "raman_active": false, "kinetic_energy": "O 92%", "motion": "stretches Mo–O and Ga–O"}, {"frequency_cm-1": 833, "symmetry": "Ag", "relative_intensity": null, "raman_active": true, "kinetic_energy": "O 100%", "motion": "stretches Mo–O and Ga–O"}]}}, "structure": {"cell": {"a": 5.487, "b": 12.633, "c": 5.554}, "sites": [["Sr", "4i", 0, 0.3515, 0], ["Sr", "4j", 0, 0.1452, 0.5], ["Ga", "2a", 0, 0, 0], ["Mo", "2c", 0.5, 0, 0.5], ["O", "4i", 0, 0.1579, 0], ["O", "4j", 0, 0.3391, 0.5], ["O", "8o", 0.2549, 0, 0.2508]], "relaxed_in": "r²SCAN+U (U = 2.7 eV on Mo)", "starting_structure": "a guess, made by putting other elements into another crystal's structure, and relaxing or resizing it with learned potentials"}, "ground_state": {"method": "r²SCAN+U", "program": "dft", "energy_above_hull_meV_per_atom": 0, "magnetic_order": "antiferromagnetic"}, "notes_on_the_results": {"notes": ["No line or strength counts as a value, since the structure is unstable.", "The Born charges, as means over directions and each element's atoms, are 2.48 for Sr, 4.01 for Ga, 6.16 for Mo and −2.51 for O. A line's dipole needn't follow from the mean Born charges, since their principal values run from −4.35 to −1.58 for O.", "An imaginary frequency means that in r²SCAN+U the crystal would distort along that vibration. Moving the atoms along the vibration at 349i cm⁻¹ would lower the space group to C2/m."]}, "run_times": {"this_property": ["r²SCAN+U finite-difference Γ-point phonons with their ground state (28 atoms, 72 k-points, spin-polarised): 16 min on 16 vCPUs (Intel Xeon).", "r²SCAN+U single point with Berry-phase polarisation, 21 runs (28 atoms, 7×7×7 k-mesh, spin-polarised): 37 s to 10 min each on 16 vCPUs, summing to 75 min.", "HSE06 single point (28 atoms, 24 k-points, spin-polarised): 8.4 min on 16 vCPUs (Intel Xeon).", "HSE06 DFPT permittivity and Born charges with their ground state (28 atoms, 24 k-points, further k-points of its own for the field's response, spin-polarised): 9.5 min on 32 vCPUs (Intel Xeon).", "Together these used 32 vCPU-hours."]}}